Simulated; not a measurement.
{"formula": "K4AgCl6", "space_group": "P4/mnc", "property": "relaxed structure and formation energy", "method": {"name": "r²SCAN+rVV10", "program": "dft"}, "notes": ["A learned potential took the relaxation's first steps, and DFT finished it. No distortion of lower symmetry was looked for, except any that an order of spins or orbitals brings, so the crystal may be unstable against one.", "The hull is built from a list of measured and predicted phases of these elements, in the same method. Most of those were relaxed by a learned potential and then loosely by DFT, which in a few left the potential's cell as it was.", "In our tests the cohesive energies of 22 transition metals missed by 0.4 eV per atom on average, and a compound carries its elements' errors in proportion.", "A label such as Cl1 counts that element's sites, in the structure's order.", "The formation energy is relative to bcc K, fcc Ag and Cl₂ molecules.", "Our list of phases has no other structure of this formula, so none was compared.", "Without a U, the gap in r²SCAN+rVV10 of a compound with moments on an open d shell can be several times too narrow.", "r²SCAN+rVV10 can choose the wrong magnetic order, or give one to a crystal that really has none."], "structure": {"cell": {"a": 8.326, "c": 8.408}, "sites": [["K", "8g", 0.1573, 0.6573, 0.25], ["Ag", "2a", 0, 0, 0], ["Cl", "4e", 0, 0, 0.2864], ["Cl", "8h", 0.1168, 0.3137, 0]], "relaxed_in": "r²SCAN+rVV10", "before_relaxation": {"source": "a calculated one from the Alexandria database", "space_group": "P4/mnc", "cell": {"a": 8.673, "c": 8.56}, "sites": [["K", "8g", 0.1664, 0.6664, 0.25], ["Ag", "2a", 0, 0, 0], ["Cl", "4e", 0, 0, 0.2858], ["Cl", "8h", 0.1037, 0.3091, 0]]}}, "values": {"formation_energy_eV_per_atom": -1.828, "energy_above_hull_meV_per_atom": 22, "cohesive_energy_eV_per_atom": 3.17, "band_gap_eV": 0.3, "gap_is_direct": false, "least_direct_gap_eV": 0.51, "density_g_per_cm3": 2.72, "volume_Å3_per_atom": 26.49, "magnetic_order": "antiferromagnetic", "kind_of_order_is_decided_in_this_method": true, "net_moment_μB_per_formula_unit": 0.0, "dimensions_of_bonding": 3, "is_polar": false, "nearest_neighbours_Å": {"Ag–Cl": 2.41, "K–Cl": 3.11}, "neighbours": {"K": "8 Cl (4 at 3.11, 2 at 3.15 and 2 at 3.57 Å) [distorted KCl₈ triangular dodecahedron]", "Ag": "6 Cl (2 at 2.41 and 4 at 2.79 Å, the nearest two 180° apart) [AgCl₆ octahedron, uneven bonds]", "Cl1": "1 Ag at 2.41 Å and 4 K at 3.15 Å", "Cl2": "1 Ag at 2.79 Å and 6 K (4 at 3.11 and 2 at 3.57 Å)"}, "shortest_distances_of_other_pairs_Å": {"K–K": 3.7, "K–Ag": 3.78}, "lowest_mixture_of_other_formulas": [{"formula": "KCl", "space_group": "Fm-3m", "share_of_atoms": 0.545, "formation_energy_eV_per_atom": -2.288, "structure_is_from": "the Materials Project"}, {"formula": "KAgCl3", "space_group": "Pnma", "share_of_atoms": 0.455, "formation_energy_eV_per_atom": -1.326, "structure_is_from": "Alexandria"}], "energy_above_that_mixture_meV_per_atom": 22}, "notes_on_the_results": {"notes": ["The relaxed crystal is itself among the listed phases, one from Alexandria.", "The band gap is indirect, from R to Γ. The least direct gap lies at M."], "on_the_method": {"known_error": "On compounds with a large volume per atom in our tests, it missed measured formation enthalpies by 0.06 eV per atom and volumes by 1.7% on average. Its competing phases and elements may have used any of our builds. Put on one zero, their energies agreed within 0.13 meV per atom in nine of ten, but about one magnetic run in fifty ended in another state."}}, "run_times": {"relaxation_and_ground_state": ["The learned potential PET-MAD, first guess at the structure, which DFT may not use (22 atoms): 18 s on 4 vCPUs (Intel Xeon).", "r²SCAN+rVV10 single point, 3 runs (22 atoms): from 13 s (3×3×3 k-mesh, spin-polarised) to 77 s (128 k-points, spin-polarised) on 4 vCPUs, summing to 1.7 min.", "r²SCAN+rVV10 single point, 5 runs (spin-polarised): from 6 s (22 atoms, 32 k-points, light settings) to 15 s (22 atoms, 150 k-points) on 16 vCPUs, summing to 52 s.", "r²SCAN+rVV10 single point (22 atoms, 5×5×5 k-mesh, spin-polarised): 3 s on one H100 GPU.", "r²SCAN+rVV10 relaxation, 2 runs (22 atoms, spin-polarised): 3 s (5×5×5 k-mesh, 2 steps) and 4 s (36 k-points, 5 steps) on one H100 GPU.", "r²SCAN+rVV10 single point with band energies (22 atoms, 5×5×5 k-mesh, bands at 54 k-points, spin-polarised): 25 s on 16 vCPUs (AMD EPYC).", "r²SCAN+rVV10 single point with band energies (22 atoms, 5×5×5 k-mesh, bands at 34 k-points, spin-polarised): 4 s on one H100 GPU.", "Together these used 29 vCPU-minutes and 14 s of an H100."]}}